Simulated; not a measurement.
{"formula": "HfMnNi6", "space_group": "P6_3/mmc", "property": "plasma frequency and Fermi velocity", "method": {"name": "r²SCAN", "program": "The DFT code and BoltzTraP2 26.3.1", "known_error": "In our tests on 28 metals, its plasma frequencies missed the measured ones by 13% in the median and were mostly too high, most of all in the magnets Fe and FeSn, at 1.7 and 2.6 times the measured."}, "notes": ["BoltzTraP2 interpolated the bands from 1440 irreducible k-points. The sums over the Fermi surface are at 300 K, without spin–orbit coupling. The plasma frequency is Drude's, unscreened. All electrons are taken to have one mean free path λ, which isn't calculated. Correlations that make electrons heavier are left out.", "These are the figures of the magnetic order that is given, and can change much with that order.", "The remaining notes are on the crystal's structure and ground state.", "r²SCAN can give a metal moments that are too large, or that the real one lacks, and can choose the wrong order."], "structure": {"cell": {"a": 5.148, "c": 8.32}, "sites": [["Hf", "2a", 0, 0, 0], ["Mn", "2c", "1/3", "2/3", 0.25], ["Ni", "6g", 0.5, 0, 0], ["Ni", "6h", 0.8224, 0.6448, 0.25]], "relaxed_in": "r²SCAN", "starting_structure": "a calculated one, made by putting other elements into a structure from the Materials Project or the Crystallography Open Database and relaxing it with the learned potential PET-OMat"}, "values": {"plasma_frequency_eV": 3.61, "rms_fermi_velocity_1e5_m_per_s": 3.0, "resistivity_times_mean_free_path_1e-16_ohm_m2": 13.6, "lowest_plasma_frequency_eV": 3.43, "highest_plasma_frequency_eV": 3.94, "resistivity_times_mean_free_path_along_best_axis_1e-16_ohm_m2": 12.0, "resistivity_times_mean_free_path_along_worst_axis_1e-16_ohm_m2": 14.6, "spin_polarisation_of_current_percent": 40}, "ground_state": {"method": "r²SCAN", "program": "dft", "energy_above_hull_meV_per_atom": 58, "magnetic_order": "ferromagnetic"}, "notes_on_the_results": {"notes": ["The plasma frequency is 3.43 eV in the ab plane and 3.94 along c, with a root mean square of 3.61.", "The resistivity times λ is 14.6 × 10⁻¹⁶ Ω m² in the ab plane and 12.0 along c, with a harmonic mean of 13.6.", "The mean plasma frequency is 3.02 eV for the majority spin and 1.97 eV for the minority spin, which add in squares. In these sums the two spins have 0.25 and 0.41 states per eV and atom, with root-mean-square velocities of 4.09 and 2.07 × 10⁵ m/s. With one relaxation time, the current's spin polarisation is 40%, in favour of the majority spin."]}, "run_times": {"this_property": ["r²SCAN single point with band energies, 20 runs (16 atoms, 600 k-points, spin-polarised): from 19 s (bands at 105 k-points) to 89 s (bands at 160 k-points) on 16 vCPUs, summing to 18 min.", "BoltzTraP2, band interpolation and Boltzmann transport, 5 runs (16 atoms, 19 bands): from 5 s (222 irreducible k-points) to 23 s (1,440 irreducible k-points) on 4 vCPUs (AMD EPYC), summing to 48 s.", "Together these used 4.9 vCPU-hours."]}}